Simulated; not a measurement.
{"formula": "UIr2Si2", "space_group": "I4/mmm", "property": "altermagnetism and spin splitting", "method": {"name": "r²SCAN", "program": "dft", "known_error": "Its classing of a given order agreed with a second analysis for all 137 antiferromagnets in our tests, so it is as sure as the calculated order and structure."}, "notes": ["These values belong to the calculated collinear order, which may well not be the real one, and another order would have others.", "In the calculated order, spins are parallel out to 5.75 Å, and opposed in all of the U–U pairs at 5.77 Å and in 4/5 at 8.14 Å. The real crystal's pattern can be another.", "The values leave out spin–orbit coupling.", "The remaining notes are on the crystal's structure and ground state.", "A partly filled 5f shell has several states in r²SCAN, and a calculation can end in one that is up to 0.1 eV per atom above the lowest, with another gap and another ranking of the magnetic orders. In our tests, r²SCAN's volumes for metals with moments on uranium ran from 4% too small to 7% too large.", "The moments on uranium are the spins alone, without the orbital moment, which opposes the spin and is usually as large or larger. The real moments on uranium, and their order, may be quite different, and in many such metals they vanish.", "DFT can miss strong correlation in the 5f bands of uranium, so the real states at the Fermi level may be quite different.", "r²SCAN can give a metal moments that are too large, or that the real one lacks, and can choose the wrong order."], "structure": {"cell": {"a": 4.065, "c": 9.998}, "sites": [["U", "2a", 0, 0, 0], ["Ir", "4d", 0, 0.5, 0.25], ["Si", "4e", 0, 0, 0.3803]], "relaxed_in": "r²SCAN", "starting_structure": "a calculated one from the Materials Project"}, "values": {"is_altermagnet": false, "largest_spin_moment_within_a_sphere_μB": 2.3}, "measured": ["Measured on UIr2Si2 (P4/nmm): ordered moment 0.1 μB (for U, neutron diffraction)."], "ground_state": {"method": "r²SCAN", "program": "dft", "energy_above_hull_meV_per_atom": 0, "magnetic_order": "antiferromagnetic"}, "notes_on_the_results": {"notes": ["It isn't an altermagnet, since a translation takes one spin's atoms to the other's, which makes the two spins' bands the same at every k-point. None of the orders that were searched is one."]}}